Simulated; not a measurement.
{"material": "amorphous SiO₂/largely crystalline HfO₂ with an oxide layer of 75% Ti and 25% Ge", "family": "dipole layers between amorphous silica and largely crystalline hafnia", "design": {"dopant": "Ti", "codopant": "Ge", "share": 25}, "added_cations_1e14_per_cm2": {"Ge": 1.81, "Ti": 5.44}, "method": "Learned potentials made this structure. NEP89 quenched the two films, and PET-MAD relaxed them, and then, with every mass set to 25 u, melted the middle of the stack at 5000 K, held it at 3200 K for 4.5 ps, cooled it to 1400 K in 9 ps and then to 100 K, and relaxed it. r²SCAN at 500 eV (PAW, Γ point, dipole correction) then relaxed it for up to 12 steps, towards 0.12 eV/Å. Atoms tagged 0 stayed where the potentials put them, and those tagged 2 moved as one body. The undoped stacks' and crystalline oxides' values were calculated beforehand in the DFT code, with the same PAW files. A threshold shift is the vacuum step of a blank, which is the same stack with a layer of HfO₂, less this stack's.", "check_against_measurements": "This method missed its check: for six elements, differences between mean shifts were 0.32 V off, where 0.25 was allowed and predicting no change gives 0.44. That supports a large change's direction, and not its size. The other quantities are unchecked. No measured shift was compared for Ge. Measured with Ti alone, in other stacks: about +0.25 V for 1 nm of its oxide (Maeng et al., Applied Physics Letters 96, 082905, 2010).", "limits": "There is no silicon channel, gate metal or fixed charge, and the layer was put at the interface by hand. The potentials have no explicit long-range electrostatics. PET-MAD's energies favour large dipoles more than r²SCAN's do, so it probably exaggerates differences between layers. The slab's free faces can set its gap. The melt's height is fixed by an assumed volume for each oxide, which the added thickness mostly repeats.", "note": "This is one small glass. Its step scatters from glass to glass by 0.6 to 1.2 V, depending on the layer, so only the mean of many is a prediction. A state's shares are as the DFT code divides it among the atoms, and another division would give other shares.", "zero_of_the_shifts": "The blank only adds HfO₂ to HfO₂, which should shift nothing, yet its vacuum step lies 0.26 ± 0.05 V from that of the stack with no layer, for an unknown cause. So the zero of these shifts is unsure by about that much, and those from the blank were mostly more negative than the measured ones. This layer's mean shift is negative from the blank and positive from the stack with no layer, so the calculation doesn't show which way it moves a threshold.", "threshold_shift_of_all_cells_V": {"mean": -0.078, "standard_error": 0.054, "cells": 124, "mean_from_the_stack_with_no_layer": 0.187}, "r2SCAN": {"vacuum_step_hafnia_less_silica_eV": -1.272, "slab_gap_eV": 3.301, "highest_filled_state_shares": {"O": 0.96, "Si": 0.0, "Hf": 0.04, "Ge": 0.0, "Ti": 0.0}, "lowest_empty_state_shares": {"O": 0.21, "Si": 0.0, "Hf": 0.04, "Ge": 0.0, "Ti": 0.75}, "threshold_shift_V": -0.287, "largest_force_left_eV_per_angstrom": 0.095, "dopants": {"Ge": {"effective_coordination_number": 3.99, "oxygen_bond_angstrom": 1.753, "share_of_its_oxygens_on_Si": 0.5, "share_of_its_oxygens_on_Hf": 0.12}, "Ti": {"effective_coordination_number": 4.23, "oxygen_bond_angstrom": 1.837, "share_of_its_oxygens_on_Si": 0.32, "share_of_its_oxygens_on_Hf": 0.45}}, "Si_O_Si_bridges": 42, "oxygens_on_one_Si": 12, "O_O_bonds": 0}, "structure_from_the_learned_potentials": {"cell_angstrom": [10.5, 10.5, 29.0], "elements": "O O Si O O O O Si Si O O Si O O O Si O O Si Si Si O O Si O O O Si O O Si Si O O O O O Si Si O O O Si Si O O Si O O Si O O O O O O O O O Si O Si Si O O O O Si Si O O Si O Hf O Hf O Hf Hf O O Hf Hf O O O O Hf O O O O O O O Hf O Hf O Hf O Hf O O Hf O O Hf O O O Hf O Hf O O O O O Hf O O O Hf O O O O Hf Hf O Hf Hf Hf O O O Hf O O O O O Hf O Ge O O Ti Ti Ti O O O O O O Ti O Ti O Ti O O O O O Ge", "tags": "011101000101001110010010000011001100010010101110111010100001101011110111112211121121222211222112111112122111222222221111121112121221121222211222111111111111111111111111", "positions_angstrom": [[2.293, 9.936, 7.213], [6.956, 0.207, 10.558], [4.543, 8.022, 11.31], [2.603, 5.61, 10.663], [10.026, 10.475, 7.418], [9.027, 6.571, 12.983], [7.614, 9.796, 6.109], [3.198, 8.731, 6.618], [0.568, 2.601, 8.686], [3.905, 1.374, 12.697], [9.346, 1.275, 5.321], [3.808, 0.237, 11.588], [1.461, 1.271, 8.693], [9.196, 4.045, 5.452], [8.829, 1.552, 12.13], [6.37, 6.202, 9.838], [4.655, 9.436, 12.107], [6.15, 9.936, 8.265], [1.002, 10.329, 8.112], [10.214, 9.471, 14.854], [3.392, 6.002, 7.494], [3.493, 7.612, 7.771], [8.151, 4.571, 18.113], [0.441, 7.893, 5.818], [5.853, 1.203, 6.303], [0.282, 7.858, 7.46], [1.754, 5.787, 7.561], [6.083, 5.442, 6.76], [7.851, 6.117, 10.528], [4.4, 0.54, 10.106], [0.398, 6.431, 8.27], [9.341, 2.633, 6.242], [5.524, 5.021, 10.555], [3.75, 3.248, 10.631], [2.081, 8.043, 5.546], [0.166, 2.857, 7.144], [4.703, 9.292, 6.136], [2.943, 4.307, 9.735], [6.062, 10.117, 6.648], [10.09, 9.16, 5.237], [6.221, 2.712, 11.609], [6.029, 2.026, 8.764], [1.278, 6.368, 11.174], [9.2, 10.286, 6.013], [0.93, 9.356, 9.405], [1.556, 3.763, 9.181], [1.891, 9.057, 10.643], [9.614, 5.577, 7.674], [1.209, 7.938, 11.552], [5.03, 3.794, 11.499], [10.061, 2.543, 10.012], [6.267, 6.156, 8.203], [3.296, 8.297, 10.301], [4.55, 5.86, 6.293], [2.23, 10.406, 11.444], [10.116, 6.56, 5.306], [7.469, 5.895, 5.987], [5.995, 3.833, 6.764], [8.076, 2.392, 7.221], [5.868, 0.542, 9.42], [4.835, 1.836, 15.323], [9.087, 5.544, 6.098], [9.785, 2.756, 11.628], [3.85, 4.76, 8.464], [0.325, 8.234, 13.971], [0.888, 5.786, 12.627], [5.769, 7.626, 10.341], [10.492, 6.68, 13.679], [6.465, 2.39, 7.246], [9.021, 4.176, 11.805], [0.293, 6.336, 9.859], [8.211, 5.543, 12.022], [4.853, 4.706, 18.043], [8.175, 0.82, 19.61], [4.666, 0.556, 21.754], [8.158, 1.818, 23.333], [5.139, 5.753, 15.09], [0.997, 6.02, 19.647], [2.999, 3.336, 18.33], [6.404, 2.969, 23.762], [4.662, 2.021, 17.942], [6.539, 8.658, 18.39], [9.904, 4.404, 22.23], [1.313, 2.345, 18.008], [4.665, 5.806, 21.748], [9.911, 0.528, 23.707], [1.154, 0.562, 21.749], [4.66, 7.066, 23.33], [8.664, 9.659, 14.41], [7.964, 2.099, 17.884], [9.914, 8.219, 23.76], [8.161, 8.534, 21.946], [4.663, 8.533, 21.941], [6.439, 9.9, 20.093], [6.42, 4.651, 20.086], [4.659, 1.818, 23.333], [9.892, 1.957, 19.503], [4.731, 6.114, 19.642], [6.138, 9.718, 16.219], [6.495, 3.361, 18.483], [4.708, 9.848, 18.277], [1.156, 1.819, 23.331], [1.012, 7.35, 17.945], [1.155, 3.286, 21.94], [1.157, 7.069, 23.326], [2.836, 4.638, 19.906], [0.553, 4.924, 17.883], [9.811, 3.162, 17.769], [6.414, 0.528, 23.704], [4.658, 3.28, 21.938], [2.907, 5.776, 23.692], [9.911, 9.656, 22.233], [8.154, 5.812, 21.749], [2.906, 4.399, 22.227], [8.155, 3.285, 21.942], [1.149, 5.809, 21.746], [3.194, 10.062, 16.359], [2.971, 1.954, 19.882], [6.391, 1.956, 19.913], [9.846, 8.724, 18.323], [0.498, 0.353, 14.509], [2.908, 8.216, 23.758], [2.939, 9.913, 20.076], [4.639, 0.751, 19.737], [9.913, 4.724, 20.139], [6.409, 5.776, 23.706], [8.167, 7.423, 18.052], [6.408, 8.218, 23.763], [2.805, 8.758, 18.075], [6.414, 9.652, 22.235], [8.166, 0.561, 21.751], [1.174, 0.871, 19.626], [8.232, 6.009, 19.593], [6.407, 4.403, 22.232], [6.482, 7.872, 13.937], [9.906, 2.97, 23.76], [2.908, 0.527, 23.7], [8.16, 7.066, 23.334], [2.907, 2.968, 23.758], [6.416, 7.208, 19.885], [9.889, 9.983, 20.082], [1.16, 8.536, 21.936], [9.904, 5.778, 23.702], [2.911, 9.652, 22.233], [4.382, 6.875, 12.465], [5.668, 6.386, 13.554], [5.025, 7.256, 17.77], [8.151, 9.932, 18.176], [1.323, 6.039, 16.558], [4.676, 0.42, 16.534], [7.097, 1.215, 12.041], [2.205, 2.618, 14.762], [10.072, 2.76, 15.806], [9.908, 7.251, 19.873], [0.239, 5.942, 15.125], [0.445, 2.69, 12.781], [6.835, 5.281, 12.867], [3.837, 2.568, 14.022], [10.16, 9.012, 16.374], [6.915, 9.503, 14.539], [6.466, 0.401, 13.515], [4.243, 6.022, 16.585], [2.771, 4.768, 16.67], [2.995, 7.174, 19.488], [2.858, 7.243, 16.367], [1.18, 9.911, 18.265], [4.462, 4.039, 13.017], [0.547, 2.109, 14.481]]}, "structure_after_r2SCAN": {"cell_angstrom": [10.5, 10.5, 29.0], "elements": "O O Si O O O O Si Si O O Si O O O Si O O Si Si Si O O Si O O O Si O O Si Si O O O O O Si Si O O O Si Si O O Si O O Si O O O O O O O O O Si O Si Si O O O O Si Si O O Si O Hf O Hf O Hf Hf O O Hf Hf O O O O Hf O O O O O O O Hf O Hf O Hf O Hf O O Hf O O Hf O O O Hf O Hf O O O O O Hf O O O Hf O O O O Hf Hf O Hf Hf Hf O O O Hf O O O O O Hf O Ge O O Ti Ti Ti O O O O O O Ti O Ti O Ti O O O O O Ge", "tags": "011101000101001110010010000011001100010010101110111010100001101011110111112211121121222211222112111112122111222222221111121112121221121222211222111111111111111111111111", "positions_angstrom": [[2.293, 9.936, 7.213], [7.013, 0.234, 10.54], [4.589, 8.069, 11.288], [2.647, 5.623, 10.639], [10.026, 10.475, 7.418], [9.146, 6.693, 12.89], [7.614, 9.796, 6.109], [3.198, 8.731, 6.618], [0.568, 2.601, 8.686], [3.957, 1.426, 12.685], [9.346, 1.275, 5.321], [3.843, 0.267, 11.598], [1.461, 1.271, 8.693], [9.196, 4.045, 5.452], [8.89, 1.652, 12.167], [6.422, 6.256, 9.822], [4.688, 9.467, 12.111], [6.15, 9.936, 8.265], [1.002, 10.329, 8.112], [10.363, 9.6, 14.73], [3.392, 6.002, 7.494], [3.493, 7.612, 7.771], [8.362, 4.767, 18.014], [0.441, 7.893, 5.818], [5.853, 1.203, 6.303], [0.282, 7.858, 7.46], [1.754, 5.787, 7.561], [6.083, 5.442, 6.76], [7.914, 6.199, 10.478], [4.434, 0.556, 10.114], [0.398, 6.431, 8.27], [9.341, 2.633, 6.242], [5.583, 5.071, 10.529], [3.801, 3.262, 10.604], [2.081, 8.043, 5.546], [0.166, 2.857, 7.144], [4.703, 9.292, 6.136], [2.954, 4.304, 9.73], [6.062, 10.117, 6.648], [10.09, 9.16, 5.237], [6.285, 2.751, 11.557], [6.029, 2.026, 8.764], [1.327, 6.378, 11.152], [9.2, 10.286, 6.013], [0.955, 9.365, 9.404], [1.565, 3.75, 9.201], [1.933, 9.084, 10.63], [9.614, 5.577, 7.674], [1.258, 7.947, 11.512], [5.091, 3.828, 11.433], [10.039, 2.554, 9.98], [6.267, 6.156, 8.203], [3.344, 8.34, 10.278], [4.55, 5.86, 6.293], [2.266, 10.425, 11.448], [10.116, 6.56, 5.306], [7.469, 5.895, 5.987], [5.995, 3.833, 6.764], [8.076, 2.392, 7.221], [5.896, 0.547, 9.422], [4.999, 2.032, 15.246], [9.087, 5.544, 6.098], [9.839, 2.829, 11.595], [3.85, 4.76, 8.464], [0.472, 8.34, 13.885], [0.984, 5.824, 12.626], [5.819, 7.679, 10.322], [10.596, 6.788, 13.624], [6.465, 2.39, 7.246], [9.12, 4.271, 11.746], [0.316, 6.323, 9.859], [8.318, 5.641, 11.963], [5.031, 4.882, 17.944], [8.376, 1.033, 19.486], [4.878, 0.794, 21.63], [8.37, 2.056, 23.209], [5.295, 5.799, 15.014], [1.209, 6.237, 19.529], [3.223, 3.531, 18.241], [6.616, 3.207, 23.638], [4.871, 2.202, 17.828], [6.744, 8.854, 18.269], [10.116, 4.642, 22.107], [1.514, 2.59, 17.912], [4.877, 6.044, 21.625], [10.123, 0.766, 23.584], [1.366, 0.8, 21.626], [4.872, 7.304, 23.207], [8.822, 9.776, 14.239], [8.158, 2.297, 17.768], [10.125, 8.457, 23.636], [8.373, 8.772, 21.823], [4.875, 8.771, 21.818], [6.641, 10.122, 19.966], [6.632, 4.873, 19.96], [4.871, 2.056, 23.21], [10.087, 2.174, 19.38], [4.953, 6.323, 19.522], [6.352, 9.866, 16.132], [6.701, 3.563, 18.368], [4.907, 10.033, 18.16], [1.367, 2.057, 23.208], [1.237, 7.579, 17.84], [1.367, 3.524, 21.817], [1.369, 7.307, 23.203], [3.039, 4.858, 19.8], [0.703, 5.166, 17.774], [9.997, 3.367, 17.658], [6.626, 0.766, 23.581], [4.87, 3.518, 21.815], [3.119, 6.014, 23.569], [10.123, 9.894, 22.11], [8.366, 6.05, 21.626], [3.118, 4.637, 22.104], [8.367, 3.523, 21.819], [1.361, 6.047, 21.623], [3.413, 10.234, 16.226], [3.186, 2.166, 19.773], [6.595, 2.178, 19.803], [10.045, 8.935, 18.214], [0.662, 0.479, 14.41], [3.12, 8.454, 23.635], [3.137, 10.131, 19.941], [4.851, 0.949, 19.611], [10.128, 4.946, 20.025], [6.62, 6.014, 23.582], [8.375, 7.622, 17.938], [6.62, 8.456, 23.64], [2.99, 8.97, 17.942], [6.626, 9.89, 22.112], [8.378, 0.799, 21.628], [1.376, 1.096, 19.502], [8.444, 6.222, 19.473], [6.618, 4.641, 22.109], [6.582, 7.949, 13.858], [10.118, 3.208, 23.636], [3.12, 0.765, 23.577], [8.372, 7.304, 23.211], [3.119, 3.206, 23.634], [6.62, 7.427, 19.77], [10.106, 10.213, 19.96], [1.372, 8.774, 21.813], [10.116, 6.016, 23.579], [3.123, 9.89, 22.11], [4.449, 6.913, 12.435], [5.779, 6.455, 13.481], [5.251, 7.43, 17.632], [8.352, 10.137, 18.061], [1.487, 6.249, 16.456], [4.894, 0.589, 16.414], [7.168, 1.262, 12.01], [2.307, 2.781, 14.696], [10.205, 2.9, 15.702], [10.123, 7.469, 19.754], [0.316, 6.087, 15.087], [0.555, 2.781, 12.688], [6.964, 5.362, 12.825], [3.935, 2.684, 13.958], [10.31, 9.173, 16.256], [7.076, 9.571, 14.447], [6.498, 0.452, 13.475], [4.404, 6.198, 16.491], [2.923, 4.971, 16.606], [3.226, 7.387, 19.345], [3.045, 7.426, 16.221], [1.382, 10.149, 18.12], [4.552, 4.129, 12.945], [0.668, 2.231, 14.391]]}, "run_times": ["melt and quench of 2 cells with the learned potential PET-MAD, 64 runs (168 atoms): 2,078 to 5,121 s each on 4 vCPUs (AMD EPYC, Intel Xeon).", "r²SCAN relaxation, 128 runs (168 atoms): 101 to 669 s each on 16 vCPUs (AMD EPYC, Intel Xeon).", "HSE06 single point, 4 runs (168 atoms): 376 to 597 s each on 16 vCPUs (AMD EPYC)."]}